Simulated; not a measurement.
{"formula": "Ba2Ag2TeSe2", "space_group": "C2/m", "property": "orbital make-up of the electronic states", "method": {"name": "r²SCAN+rVV10, with Löwdin's projections of the states", "program": "our DFT code", "known_error": "In our tests on 61 crystals, our DFT code and VASP agreed within 0.05 eV on a centre and 1 point on a share nine times in ten, but another choice of orbitals often changes a share by 10 to 60% of itself, and typically moves a centre by 0.1 eV, or by 0.3 for an early metal's d and 0.7 for a metal's p."}, "notes": ["Our DFT code projects the states on free atoms' orbitals, made orthogonal by Löwdin's method, and our own script averages over energy, so counts and shares are approximate.", "A shell's centre is the mean energy of the middle 80% of its filled states, over all its element's atoms, and its marks are the means around their 10% and 90% points. Its count includes its share of the bonds, so a formally empty shell has one too.", "Energies are from the valence-band top, and states are counted down to −12 eV, or −17 for Ba 5p, Te 5s, Te 5p and Se 4p. A shell may have gaps between its marks, so its centre is a mean and needn't be a level. Weight in a distant band can pull a mark far out, and the centre too.", "The shares of the highest filled and the lowest empty state are means over any states that are degenerate with them. Those within 0.3 eV can differ, since a flatter band nearby can outweigh that state.", "The empty d shell of Ba is projected on for the shares, and not for the counts.", "The d shell of Ba is wide enough to take in part of the neighbours' states, so its weight in the filled states can be too high.", "These states are calculated without spin–orbit coupling, which would split Ba 5p, Se 4p and Te 5p.", "The remaining notes are on the crystal's structure and ground state.", "r²SCAN+rVV10 puts Cu's and Ag's filled d levels too high, so such a compound's gap is typically 0.6 to 1.1 eV too narrow, and can close.", "With spin–orbit coupling a gap in r²SCAN+rVV10 is usually too narrow, so it needn't be nearer the real one than the gap without."], "caution": "Some of these results are doubtful; see the notes after them.", "structure": {"cell": {"a": 15.677, "b": 4.638, "c": 6.456, "beta": 109.03}, "sites": [["Ag", "4i", 0.0894, 0, 0.6792], ["Ba", "4i", 0.3338, 0, 0.8123], ["Te", "2a", 0, 0, 0], ["Se", "4i", 0.3255, 0, 0.3102]], "relaxed_in": "r²SCAN+rVV10", "starting_structure": "a calculated one from the Alexandria database"}, "values": {"filled_shells": {"Ag 4d": {"electrons_per_atom": 9.9, "centre_eV": -3.66, "lower_mark_eV": -4.3, "upper_mark_eV": -2.2}, "Ba 5p": {"electrons_per_atom": 6.0, "centre_eV": -12.64, "lower_mark_eV": -13.3, "upper_mark_eV": -11.5}, "Te 5s": {"electrons_per_atom": 1.8, "centre_eV": -9.97, "lower_mark_eV": -11.2, "upper_mark_eV": -9.1}, "Te 5p": {"electrons_per_atom": 5.2, "centre_eV": -1.49, "lower_mark_eV": -3.8, "upper_mark_eV": -0.5}, "Se 4p": {"electrons_per_atom": 5.3, "centre_eV": -1.97, "lower_mark_eV": -4.1, "upper_mark_eV": -0.7}}, "shares_within_0.3_eV_of_the_valence_band_top_percent": {"Te 5p": 39, "Se 4p": 36, "Ag 4d": 16, "Ba 5d": 6, "the rest": 4}, "shares_within_0.3_eV_of_the_conduction_band_bottom_percent": {"Ba 5d": 16, "Se 4p": 13, "Te 5s": 5, "Ag 4d": 3, "Te 5p": 2, "the rest": 60}, "shares_of_the_highest_filled_state_percent": {"Te 5p": 47, "Se 4p": 35, "Ag 4d": 14, "Ba 5d": 2, "the rest": 2}, "shares_of_the_lowest_empty_state_percent": {"Se 4p": 12, "Te 5s": 8, "Ba 5d": 6, "Ag 4d": 5, "the rest": 70}}, "ground_state": {"method": "r²SCAN+rVV10", "program": "our DFT code", "energy_above_hull_meV_per_atom": 108, "magnetic_order": "none"}, "notes_on_the_results": {"notes": ["The highest energy at which Ba 5p holds most of the states is −12.50 eV, and the next band begins 0.40 eV above that.", "The rest of the states lies in shells that aren't named, such as most elements' outer s, or in no orbital, as between the atoms. At the conduction-band bottom it is so large that the named shells are a poor description. Most metals' empty p shells aren't projected on, so their neighbours' counts and shares take in part of that weight."]}, "run_times": {"this_property": ["Our DFT code, r²SCAN+rVV10 single point with density of states, 2 runs (7 atoms, 144 k-points, 1,521-point k-mesh for the density of states): 33 to 35 s each on 16 vCPUs (AMD EPYC).", "Of these, the runs added for the analysis of the shells (methods run: r²SCAN+rVV10) used 9.3 vCPU-minutes.", "Of these, the runs added for the analysis of the band edges (methods run: r²SCAN+rVV10) used 8.8 vCPU-minutes.", "A calculation may also rest on runs that weren't added for it."]}}